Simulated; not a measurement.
{"formula": "Yb2HfH8", "space_group": "Imm2", "property": "relaxed structure and formation energy", "method": {"name": "r²SCAN", "program": "dft", "known_error": "On compounds other than oxides and halides in our tests, it missed measured formation enthalpies by 0.06 eV per atom and volumes by 1.6% on average. Its competing phases and elements may have used any of our builds. Put on one zero, their energies agreed within 0.13 meV per atom in nine of ten, but about one magnetic run in fifty ended in another state."}, "notes": ["A learned potential took the relaxation's first steps, and DFT finished it. No distortion of lower symmetry was looked for, except any that an order of spins or orbitals brings, so the crystal may be unstable against one.", "The hull is built from a list of measured and predicted phases of these elements, in the same method. Most of those were relaxed by a learned potential and then loosely by DFT, which in a few left the potential's cell as it was.", "In our tests the cohesive energies of 22 transition metals missed by 0.4 eV per atom on average, and a compound carries its elements' errors in proportion.", "The formation energy leaves out zero-point energy, which matters with so much hydrogen.", "A label such as H1 counts that element's sites, in the structure's order.", "The formation energy is relative to fcc Yb, hcp Hf and H₂ molecules.", "Our list of phases has no other structure of this formula, so none was compared.", "r²SCAN binds trivalent Yb too weakly, by about 0.6 eV for each Yb atom beyond its usual error, and divalent YbCl₂ by 0.4, in our tests against measurement.", "With spin–orbit coupling a gap in r²SCAN is usually too narrow, so it needn't be nearer the real one than the gap without."], "caution": "Some of these results are doubtful; see the notes after them.", "structure": {"cell": {"a": 5.056, "b": 10.359, "c": 3.709}, "sites": [["Yb", "4d", 0, 0.325, 0], ["Hf", "2a", 0, 0, 0.1149], ["H", "4c", 0.2545, 0, 0.4999], ["H", "4d", 0, 0.1622, 0.4339], ["H", "8e", 0.241, 0.3603, 0.4937]], "relaxed_in": "r²SCAN", "before_relaxation": {"source": "a guess, made by putting other elements into another crystal's structure, and relaxing or resizing it with learned potentials", "space_group": "Imm2", "cell": {"a": 5.029, "b": 10.202, "c": 3.747}, "sites": [["Yb", "4d", 0, 0.3262, 0], ["Hf", "2a", 0, 0, 0.1141], ["H", "4c", 0.2536, 0, 0.4932], ["H", "4d", 0, 0.165, 0.4211], ["H", "8e", 0.2396, 0.3605, 0.4862]]}}, "values": {"formation_energy_eV_per_atom": -0.597, "energy_above_hull_meV_per_atom": 0, "cohesive_energy_eV_per_atom": 3.24, "band_gap_eV": 0.13, "gap_is_direct": false, "least_direct_gap_eV": 0.32, "density_g_per_cm3": 9.11, "volume_Å3_per_atom": 8.83, "magnetic_order": "none", "formation_energy_with_spin_orbit_eV_per_atom": -0.593, "band_gap_with_spin_orbit_eV": 0.0, "states_at_fermi_level_with_spin_orbit_per_eV_per_atom": null, "dimensions_of_bonding": 3, "is_polar": true, "nearest_neighbours_Å": {"Hf–H": 1.92, "Yb–H": 2.2}, "neighbours": {"Yb": "12 H at 2.20 to 2.69 Å, 3 Hf (1 at 3.39 and 2 at 3.42 Å) and 7 Yb (4 at 3.50, 1 at 3.62 and 2 at 3.71 Å) [distorted YbH₁₂ anticuboctahedron]", "Hf": "10 H (8 at 1.92 to 2.05 and 2 at 2.62 Å), 6 Yb (2 at 3.39 and 4 at 3.42 Å) and 2 Hf at 3.71 Å", "H1": "2 Hf at 1.92 and 2.62 Å and 2 Yb at 2.20 Å", "H2": "1 Hf at 2.05 Å and 4 Yb (1 at 2.33, 2 at 2.54 and 1 at 2.69 Å)", "H3": "1 Hf at 2.00 Å and 3 Yb (1 at 2.23, 1 at 2.27 and 1 at 2.32 Å)"}, "lowest_mixture_of_other_formulas": [{"formula": "Yb2H5", "space_group": "I4_1/amd", "share_of_atoms": 0.477, "formation_energy_eV_per_atom": -0.674, "structure_is_by_analogy": true}, {"formula": "YbHf2H7", "space_group": "I4mm", "share_of_atoms": 0.455, "formation_energy_eV_per_atom": -0.592, "structure_is_by_analogy": true}, {"formula": "H2", "share_of_atoms": 0.068}], "energy_above_that_mixture_meV_per_atom": -6}, "notes_on_the_results": {"notes": ["The values with spin–orbit coupling rest on a further run, with no atom moved. All the others leave it out. The states vary steeply with energy near the Fermi level, so their average can be far from the density at that level itself.", "With a gap as narrow as this crystal's, r²SCAN can put the wrong valley lowest, as it does in Ge.", "Through its 12 H, Yb shares faces with 6 Yb and 3 Hf, edges with 1 Yb and 2 Hf, and corners with 2 Yb and 1 Hf. Through its 10 H, Hf shares faces with 6 Yb, edges with 4 Yb and 2 Hf, and corners with 2 Yb.", "The relaxed crystal is itself among the listed phases, one built by analogy with a form of Ca₂CeH₈.", "No moments survive from a start with parallel spins.", "The band gap is indirect, from Γ to a point near k = (0, 0, 0.54). The least direct gap lies at a point near k = (0, 0, 0.54). r²SCAN puts ytterbium's filled 4f states too high, so the real gap may be much wider than r²SCAN's. Here k is in the reciprocal axes of the conventional cell.", "With spin–orbit coupling any gap is at most 0.04 eV."]}, "run_times": {"relaxation_and_ground_state": ["The learned potential PET-MAD, first guess at the structure, which DFT may not use (11 atoms): 13 s on 4 vCPUs (AMD EPYC).", "r²SCAN single point, 6 runs (11 atoms): from 6 s (128 k-points, light settings) to 15 s (384 k-points) on 4 vCPUs (AMD EPYC), summing to 57 s.", "r²SCAN relaxation (11 atoms, 160 k-points, 7 steps): 16 s on 4 vCPUs (AMD EPYC).", "r²SCAN single point with band energies (11 atoms, 240 k-points, bands at 210 k-points): 12 s on 16 vCPUs (AMD EPYC).", "r²SCAN single point with band energies, 2 runs (11 atoms, 240 k-points): 9 s (bands at 12 k-points) and 11 s (bands at 19 k-points) on 4 vCPUs (AMD EPYC).", "r²SCAN+SOC single point with band energies (11 atoms, 128 k-points, bands at 11 k-points): 10 s on 16 vCPUs (AMD EPYC).", "r²SCAN+SOC single point with density of states (11 atoms, 243 k-points, 1,944-point k-mesh for the density of states): 83 s on 16 vCPUs (AMD EPYC).", "Together these used 35 vCPU-minutes."]}}